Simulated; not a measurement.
{"formula": "ZnSiF6", "space_group": "P-31c", "property": "spin–orbit splittings at the band edges", "method": {"name": "r²SCAN with spin–orbit coupling", "program": "dft", "known_error": "In our tests on 11 semiconductors with no atom heavier than tellurium, r²SCAN's split-off energies were typically 5% under the measured ones (in Carrier and Wei, arXiv:cond-mat/0403409), while its gaps are usually too narrow, and its spin splittings have had only one test against measurement (Sakano et al., arXiv:1205.3005)."}, "notes": ["The bands, and so the gap, were made self-consistent with spin–orbit coupling, with no atom moved.", "The crystal has an inversion, which with time reversal keeps every level twofold, so no band's spins are split.", "Coordinates of k are in the reciprocal axes of the conventional cell.", "The remaining notes are on the crystal's structure and ground state.", "The gap of a halide in r²SCAN is typically 25 to 35% too narrow, by our tests."], "caution": "The crystal's structure or ground state is in some doubt; see the notes after the results.", "structure": {"cell": {"a": 4.743, "c": 8.795}, "sites": [["Zn", "2c", "1/3", "2/3", 0.25], ["Si", "2b", 0, 0, 0], ["F", "12i", 0.0194, 0.3008, 0.1113]], "relaxed_in": "r²SCAN", "starting_structure": "a calculated one from the Alexandria database"}, "values": {"r²SCAN_gap_without_the_coupling_eV": 6.76, "r²SCAN_gap_with_the_coupling_eV": 6.75, "valence_top_at": "near k = (0.67, −0.33, 0.08)", "conduction_bottom_at": "Γ", "valence_spin_splitting_meV": 0, "valence_spin_splitting_coefficient_α_eV_Å": 0, "conduction_spin_splitting_meV": 0, "conduction_spin_splitting_coefficient_α_eV_Å": 0}, "ground_state": {"method": "r²SCAN", "program": "dft", "energy_above_hull_meV_per_atom": 13, "magnetic_order": "none"}, "notes_on_the_results": {"notes": ["Without the coupling, neither edge is a threefold level that lies clear of the other bands, so no split-off energy is given.", "The remaining notes are on the crystal's structure and ground state.", "The crystal lies 13 meV per atom above another structure of this formula, one built by analogy with a form of ZnSnF₆, in space group R-3."]}, "run_times": {"this_property": ["r²SCAN+SOC single point with band energies (16 atoms, 75 k-points, with a search for the band edges over many further k-points): 9 s on 16 vCPUs (AMD EPYC)."]}}